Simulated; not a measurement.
{"series": "A free film of polar orthorhombic (Pca2₁) Hf0.5Zr0.5O2 with (001) faces, 6 layers of cations thick, at its crystal's own lattice, with n × (HF taken up) on each face of the cell", "what_changes": "the number n", "about": "These values are gathered from the members' own records, and the series may have further members that aren't given here. A pair of members is compared in the methods that have both. The methods disagree on it if two put it in opposite orders, each by more than any stated margin, and it's otherwise too close to tell if one is within that margin. Signs are counted likewise. A percentage is null where the mean size is within the margin. Agreement between methods doesn't show that they're right.", "quantities": [{"quantity": "the film's energy over the compound's usual crystal, against free HF at 0 K, in meV per cation", "methods_and_checks": ["Single points, in VASP unless another code is named, on r²SCAN+rVV10 structures that the learned potential PET-MAD searched, at 0 K with static nuclei. One-shot HSE06 is HSE06's energy and levels on r²SCAN+rVV10's orbitals, without self-consistency. It hasn't been checked against measurements. A search with twice the effort, from another seed, found a lower form, by over 0.02 J/m², in 3 of 34 films with an ending or moved ions that keep their phase. The largest gain was 0.09 J/m², or 8% of their mean surface energy. The records give the forms so found, but a film with no such start may have missed as much."], "members": [{"member": "n = 1", "note": "It has left its phase, as it was cut, and its middle fits the monoclinic (P2₁/c) crystal.", "r²SCAN+rVV10": 112.1, "r²SCAN": 65.3, "PBEsol": 70.5, "LDA": 71.0, "one-shot HSE06": 64.3, "HSE06": 63.3}, {"member": "n = 2", "note": "It has left its phase, as it was cut, and its middle fits the monoclinic (P2₁/c) crystal.", "r²SCAN+rVV10": -239.2, "r²SCAN": -259.1, "PBEsol": -224.3, "LDA": -311.7, "one-shot HSE06": -231.9, "HSE06": -233.1}], "agreement": {"margin": 3.0, "all methods": {"on_each_member's_sign": {"agree": 2, "disagree": 0}, "on_each_pair's_order": {"agree": 1, "disagree": 0}}, "r²SCAN against r²SCAN+rVV10": {"on_each_member's_sign": {"agree": 2, "disagree": 0}, "on_each_pair's_order": {"agree": 1, "disagree": 0}, "mean_difference": -33.4, "mean_absolute_difference_as_percent_of_the_mean_size": 19.0, "mean_absolute_difference_in_changes_between_members_as_percent_of_their_mean_size": 7.7}, "PBEsol against r²SCAN+rVV10": {"on_each_member's_sign": {"agree": 2, "disagree": 0}, "on_each_pair's_order": {"agree": 1, "disagree": 0}, "mean_difference": -13.4, "mean_absolute_difference_as_percent_of_the_mean_size": 16.1, "mean_absolute_difference_in_changes_between_members_as_percent_of_their_mean_size": 16.1}, "LDA against r²SCAN+rVV10": {"on_each_member's_sign": {"agree": 2, "disagree": 0}, "on_each_pair's_order": {"agree": 1, "disagree": 0}, "mean_difference": -56.8, "mean_absolute_difference_as_percent_of_the_mean_size": 32.3, "mean_absolute_difference_in_changes_between_members_as_percent_of_their_mean_size": 8.9}, "one-shot HSE06 against r²SCAN+rVV10": {"on_each_member's_sign": {"agree": 2, "disagree": 0}, "on_each_pair's_order": {"agree": 1, "disagree": 0}, "mean_difference": -20.3, "mean_absolute_difference_as_percent_of_the_mean_size": 15.7, "mean_absolute_difference_in_changes_between_members_as_percent_of_their_mean_size": 15.7}, "HSE06 against r²SCAN+rVV10": {"on_each_member's_sign": {"agree": 2, "disagree": 0}, "on_each_pair's_order": {"agree": 1, "disagree": 0}, "mean_difference": -21.4, "mean_absolute_difference_as_percent_of_the_mean_size": 15.6, "mean_absolute_difference_in_changes_between_members_as_percent_of_their_mean_size": 15.6}}}, {"quantity": "the film's gap, in eV", "methods_and_checks": ["Single points, in VASP unless another code is named, on r²SCAN+rVV10 structures that the learned potential PET-MAD searched, at 0 K with static nuclei. One-shot HSE06 is HSE06's energy and levels on r²SCAN+rVV10's orbitals, without self-consistency. The crystals' ionisation energies in HSE06, one-shot or self-consistent, against 9 from photoemission on oxides and GaN: 7% off on average (our mark is 10%), and 3 are too large in size; the changes between them are 71% off (mark 50%), and 24 of 27 go the right way. This missed our marks. A search with twice the effort, from another seed, found a lower form, by over 0.02 J/m², in 3 of 34 films with an ending or moved ions that keep their phase. The largest gain was 0.09 J/m², or 8% of their mean surface energy. The records give the forms so found, but a film with no such start may have missed as much. With hydrogen on the faces, the levels depend on which of several nearly tied arrangements is lowest. In 33 of our first 94 watered films with several forms, those within 0.1 eV of each other differed by over 0.5 eV in the vacuum's step, and by up to 1.9 eV, or 30% of an ionisation energy. One-shot gaps are wider than self-consistent ones by 10% in TiO2, 32% in CeO2, and within 5% of them in our other compounds that had both."], "members": [{"member": "n = 1", "note": "It has left its phase, as it was cut, and its middle fits the monoclinic (P2₁/c) crystal.", "r²SCAN+rVV10": 4.51, "one-shot HSE06": 5.72, "HSE06": 5.62}, {"member": "n = 2", "note": "It has left its phase, as it was cut, and its middle fits the monoclinic (P2₁/c) crystal.", "r²SCAN+rVV10": 4.51, "one-shot HSE06": 5.72, "HSE06": 5.62}], "agreement": {"margin": 0.05, "all methods": {"on_each_member's_sign": {"agree": 2, "disagree": 0}, "on_each_pair's_order": {"agree": 0, "disagree": 0, "too_close_to_tell": 1}}, "one-shot HSE06 against r²SCAN+rVV10": {"on_each_member's_sign": {"agree": 2, "disagree": 0}, "on_each_pair's_order": {"agree": 0, "disagree": 0, "too_close_to_tell": 1}, "mean_difference": 1.21, "mean_absolute_difference_as_percent_of_the_mean_size": 26.8, "mean_absolute_difference_in_changes_between_members_as_percent_of_their_mean_size": null}, "HSE06 against r²SCAN+rVV10": {"on_each_member's_sign": {"agree": 2, "disagree": 0}, "on_each_pair's_order": {"agree": 0, "disagree": 0, "too_close_to_tell": 1}, "mean_difference": 1.11, "mean_absolute_difference_as_percent_of_the_mean_size": 24.6, "mean_absolute_difference_in_changes_between_members_as_percent_of_their_mean_size": null}}}, {"quantity": "the vacuum's level beside the polarisation's negative face, over that beside its positive one, in eV", "methods_and_checks": ["Single points, in VASP unless another code is named, on r²SCAN+rVV10 structures that the learned potential PET-MAD searched, at 0 K with static nuclei. One-shot HSE06 is HSE06's energy and levels on r²SCAN+rVV10's orbitals, without self-consistency. It hasn't been checked against measurements. A search with twice the effort, from another seed, found a lower form, by over 0.02 J/m², in 3 of 34 films with an ending or moved ions that keep their phase. The largest gain was 0.09 J/m², or 8% of their mean surface energy. The records give the forms so found, but a film with no such start may have missed as much. With hydrogen on the faces, the levels depend on which of several nearly tied arrangements is lowest. In 33 of our first 94 watered films with several forms, those within 0.1 eV of each other differed by over 0.5 eV in the vacuum's step, and by up to 1.9 eV, or 30% of an ionisation energy."], "members": [{"member": "n = 1", "note": "It has left its phase, as it was cut, and its middle fits the monoclinic (P2₁/c) crystal.", "r²SCAN+rVV10": 0.36, "r²SCAN": 0.36, "PBEsol": 0.34, "LDA": 0.33}, {"member": "n = 2", "note": "It has left its phase, as it was cut, and its middle fits the monoclinic (P2₁/c) crystal.", "r²SCAN+rVV10": 0.0, "r²SCAN": 0.0, "PBEsol": 0.0, "LDA": 0.0}], "agreement": {"margin": 0.05, "all methods": {"on_each_member's_sign": {"agree": 1, "disagree": 0, "too_close_to_tell": 1}, "on_each_pair's_order": {"agree": 1, "disagree": 0}}, "r²SCAN against r²SCAN+rVV10": {"on_each_member's_sign": {"agree": 1, "disagree": 0, "too_close_to_tell": 1}, "on_each_pair's_order": {"agree": 1, "disagree": 0}, "mean_difference": 0.0, "mean_absolute_difference_as_percent_of_the_mean_size": 0.0, "mean_absolute_difference_in_changes_between_members_as_percent_of_their_mean_size": 0.0}, "PBEsol against r²SCAN+rVV10": {"on_each_member's_sign": {"agree": 1, "disagree": 0, "too_close_to_tell": 1}, "on_each_pair's_order": {"agree": 1, "disagree": 0}, "mean_difference": -0.01, "mean_absolute_difference_as_percent_of_the_mean_size": 5.6, "mean_absolute_difference_in_changes_between_members_as_percent_of_their_mean_size": 5.6}, "LDA against r²SCAN+rVV10": {"on_each_member's_sign": {"agree": 1, "disagree": 0, "too_close_to_tell": 1}, "on_each_pair's_order": {"agree": 1, "disagree": 0}, "mean_difference": -0.015, "mean_absolute_difference_as_percent_of_the_mean_size": 8.3, "mean_absolute_difference_in_changes_between_members_as_percent_of_their_mean_size": 8.3}}}]}